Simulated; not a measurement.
{"formula": "BaNiRhAs2", "space_group": "I-4m2", "property": "Bader charges", "method": {"name": "r²SCAN, with Bader's analysis of the density", "program": "our DFT code", "known_error": "In our tests on over 100 crystals, our DFT code's and VASP's mean charges of an element differed by 0.01 e in the median, and by about 0.3 e at most, in perchlorates, where our DFT code's match a calculation with all the electrons."}, "notes": ["A Bader charge is not an oxidation state: in a salt it's usually smaller, and in an alloy it also counts how the atoms share the space.", "Our own script averages the atoms' charges, and gives any maximum of the density on a bond between two like atoms of a non-metal or metalloid to those atoms.", "Electrons between the atoms, as in an electride, count as an atom's unless the density has a maximum there."], "structure": {"cell": {"a": 4.111, "c": 12.417}, "sites": [["Ba", "2a", 0, 0, 0], ["Ni", "2c", 0, 0.5, 0.25], ["Rh", "2d", 0, 0.5, 0.75], ["As", "4e", 0, 0, 0.3497]], "relaxed_in": "r²SCAN", "starting_structure": "a calculated one from the Open Quantum Materials Database"}, "values": {"mean_charges_e": {"Ba": 1.32, "Ni": 0.1, "Rh": -0.33, "As": -0.54}, "mean_basin_volumes_Å3": {"Ba": 26.4, "Ni": 13.6, "Rh": 18.8, "As": 23.0}}, "ground_state": {"method": "r²SCAN", "program": "our DFT code", "energy_above_hull_meV_per_atom": 43, "magnetic_order": "none"}, "run_times": {"this_property": ["Our DFT code, r²SCAN single point with Bader charges (5 atoms, 800 k-points): 27 s on 4 vCPUs (AMD EPYC)."]}}